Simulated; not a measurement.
{"series": "A free film of a compound in the phase polar orthorhombic (Pca2₁) with (101) faces, 8 layers of cations thick, at its crystal's own lattice, with 2 × (OH⁻ added on the polarisation's positive face and H⁺ added on its negative one) in the cell", "what_changes": "the compound", "about": "These values are gathered from the members' own records, and the series may have further members that aren't given here. A pair of members is compared in the methods that have both. The methods disagree on it if two put it in opposite orders, each by more than any stated margin, and it's otherwise too close to tell if one is within that margin. Signs are counted likewise. A percentage is null where the mean size is within the margin. Agreement between methods doesn't show that they're right.", "quantities": [{"quantity": "the film's energy over the compound's usual crystal, against free H2O at 0 K, in meV per cation", "methods_and_checks": ["Single points, in VASP unless another code is named, on r²SCAN+rVV10 structures that the learned potential PET-MAD searched, at 0 K with static nuclei. One-shot HSE06 is HSE06's energy and levels on r²SCAN+rVV10's orbitals, without self-consistency. It hasn't been checked against measurements. A search with twice the effort, from another seed, found a lower form, by over 0.02 J/m², in 3 of 34 films with an ending or moved ions that keep their phase. The largest gain was 0.09 J/m², or 8% of their mean surface energy. The records give the forms so found, but a film with no such start may have missed as much."], "members": [{"member": "HfO2", "note": "It has left its phase, as it was cut. The bare film that its change counts from is only metastable, 0.27 J/m² over one that has left the phase, in r²SCAN+rVV10.", "r²SCAN+rVV10": 401.7, "r²SCAN": 374.7, "PBEsol": 348.0, "LDA": 352.2, "one-shot HSE06": 385.1, "HSE06": 385.0}, {"member": "ZrO2", "note": "A film that we count as having left this phase is 0.06 J/m² lower in r²SCAN+rVV10. Its faces have over 11 μC/cm² of uncancelled charge. The bare film that its change counts from is only metastable, 0.24 J/m² over one that has left the phase, in r²SCAN+rVV10. It seems to have split into two opposed polar domains, so no shift is given.", "r²SCAN+rVV10": 364.0, "r²SCAN": 335.1, "PBEsol": 321.5, "LDA": 331.7, "one-shot HSE06": 349.9}, {"member": "Hf0.5Zr0.5O2", "note": "A film that we count as having left this phase is 0.15 J/m² lower in r²SCAN+rVV10. Its faces have over 11 μC/cm² of uncancelled charge. Any faces with which it leaves its phase are passed over, so its faces needn't be those that it has at other thicknesses. The bare film that its change counts from is only metastable, 0.21 J/m² over one that has left the phase, in r²SCAN+rVV10. It seems to have split into two opposed polar domains, so no shift is given.", "r²SCAN+rVV10": 417.9, "r²SCAN": 386.5, "PBEsol": 361.7, "LDA": 372.7, "one-shot HSE06": 394.1}], "agreement": {"margin": 3.0, "all methods": {"on_each_member's_sign": {"agree": 3, "disagree": 0}, "on_each_pair's_order": {"agree": 3, "disagree": 0}}, "r²SCAN against r²SCAN+rVV10": {"on_each_member's_sign": {"agree": 3, "disagree": 0}, "on_each_pair's_order": {"agree": 3, "disagree": 0}, "mean_difference": -29.1, "mean_absolute_difference_as_percent_of_the_mean_size": 7.4, "mean_absolute_difference_in_changes_between_members_as_percent_of_their_mean_size": 8.2}, "PBEsol against r²SCAN+rVV10": {"on_each_member's_sign": {"agree": 3, "disagree": 0}, "on_each_pair's_order": {"agree": 3, "disagree": 0}, "mean_difference": -50.8, "mean_absolute_difference_as_percent_of_the_mean_size": 12.9, "mean_absolute_difference_in_changes_between_members_as_percent_of_their_mean_size": 25.4}, "LDA against r²SCAN+rVV10": {"on_each_member's_sign": {"agree": 3, "disagree": 0}, "on_each_pair's_order": {"agree": 3, "disagree": 0}, "mean_difference": -42.3, "mean_absolute_difference_as_percent_of_the_mean_size": 10.7, "mean_absolute_difference_in_changes_between_members_as_percent_of_their_mean_size": 31.9}, "one-shot HSE06 against r²SCAN+rVV10": {"on_each_member's_sign": {"agree": 3, "disagree": 0}, "on_each_pair's_order": {"agree": 3, "disagree": 0}, "mean_difference": -18.2, "mean_absolute_difference_as_percent_of_the_mean_size": 4.6, "mean_absolute_difference_in_changes_between_members_as_percent_of_their_mean_size": 18.0}}}, {"quantity": "the film's gap, in eV", "methods_and_checks": ["Single points, in VASP unless another code is named, on r²SCAN+rVV10 structures that the learned potential PET-MAD searched, at 0 K with static nuclei. One-shot HSE06 is HSE06's energy and levels on r²SCAN+rVV10's orbitals, without self-consistency. The crystals' ionisation energies in HSE06, one-shot or self-consistent, against 9 from photoemission on oxides and GaN: 7% off on average (our mark is 10%), and 3 are too large in size; the changes between them are 71% off (mark 50%), and 24 of 27 go the right way. This missed our marks. A search with twice the effort, from another seed, found a lower form, by over 0.02 J/m², in 3 of 34 films with an ending or moved ions that keep their phase. The largest gain was 0.09 J/m², or 8% of their mean surface energy. The records give the forms so found, but a film with no such start may have missed as much. With hydrogen on the faces, the levels depend on which of several nearly tied arrangements is lowest. In 33 of our first 94 watered films with several forms, those within 0.1 eV of each other differed by over 0.5 eV in the vacuum's step, and by up to 1.9 eV, or 30% of an ionisation energy. One-shot gaps are wider than self-consistent ones by 10% in TiO2, 32% in CeO2, and within 5% of them in our other compounds that had both."], "members": [{"member": "HfO2", "note": "It has left its phase, as it was cut. The bare film that its change counts from is only metastable, 0.27 J/m² over one that has left the phase, in r²SCAN+rVV10.", "r²SCAN+rVV10": 3.9, "one-shot HSE06": 4.8, "HSE06": 4.61}, {"member": "ZrO2", "note": "A film that we count as having left this phase is 0.06 J/m² lower in r²SCAN+rVV10. Its faces have over 11 μC/cm² of uncancelled charge. The bare film that its change counts from is only metastable, 0.24 J/m² over one that has left the phase, in r²SCAN+rVV10. It seems to have split into two opposed polar domains, so no shift is given.", "r²SCAN+rVV10": 3.97, "one-shot HSE06": 4.99}, {"member": "Hf0.5Zr0.5O2", "note": "A film that we count as having left this phase is 0.15 J/m² lower in r²SCAN+rVV10. Its faces have over 11 μC/cm² of uncancelled charge. Any faces with which it leaves its phase are passed over, so its faces needn't be those that it has at other thicknesses. The bare film that its change counts from is only metastable, 0.21 J/m² over one that has left the phase, in r²SCAN+rVV10. It seems to have split into two opposed polar domains, so no shift is given.", "r²SCAN+rVV10": 3.74, "one-shot HSE06": 4.75}], "agreement": {"margin": 0.05, "all methods": {"on_each_member's_sign": {"agree": 3, "disagree": 0}, "on_each_pair's_order": {"agree": 2, "disagree": 0, "too_close_to_tell": 1}}, "one-shot HSE06 against r²SCAN+rVV10": {"on_each_member's_sign": {"agree": 3, "disagree": 0}, "on_each_pair's_order": {"agree": 2, "disagree": 0, "too_close_to_tell": 1}, "mean_difference": 0.977, "mean_absolute_difference_as_percent_of_the_mean_size": 25.2, "mean_absolute_difference_in_changes_between_members_as_percent_of_their_mean_size": 52.2}}}, {"quantity": "the energy of the change from the bare film, against free H2O at 0 K, in eV for each pair of charges", "methods_and_checks": ["Single points, in VASP unless another code is named, on r²SCAN+rVV10 structures that the learned potential PET-MAD searched, at 0 K with static nuclei. One-shot HSE06 is HSE06's energy and levels on r²SCAN+rVV10's orbitals, without self-consistency. It hasn't been checked against measurements. A search with twice the effort, from another seed, found a lower form, by over 0.02 J/m², in 3 of 34 films with an ending or moved ions that keep their phase. The largest gain was 0.09 J/m², or 8% of their mean surface energy. The records give the forms so found, but a film with no such start may have missed as much."], "members": [{"member": "HfO2", "note": "It has left its phase, as it was cut. The bare film that its change counts from is only metastable, 0.27 J/m² over one that has left the phase, in r²SCAN+rVV10.", "r²SCAN+rVV10": -2.528, "r²SCAN": -2.262, "PBEsol": -2.171, "LDA": -2.583, "one-shot HSE06": -1.881, "HSE06": -1.868}, {"member": "ZrO2", "note": "A film that we count as having left this phase is 0.06 J/m² lower in r²SCAN+rVV10. Its faces have over 11 μC/cm² of uncancelled charge. The bare film that its change counts from is only metastable, 0.24 J/m² over one that has left the phase, in r²SCAN+rVV10. It seems to have split into two opposed polar domains, so no shift is given.", "r²SCAN+rVV10": -2.326, "r²SCAN": -2.119, "PBEsol": -1.974, "LDA": -2.349, "one-shot HSE06": -1.82}, {"member": "Hf0.5Zr0.5O2", "note": "A film that we count as having left this phase is 0.15 J/m² lower in r²SCAN+rVV10. Its faces have over 11 μC/cm² of uncancelled charge. Any faces with which it leaves its phase are passed over, so its faces needn't be those that it has at other thicknesses. The bare film that its change counts from is only metastable, 0.21 J/m² over one that has left the phase, in r²SCAN+rVV10. It seems to have split into two opposed polar domains, so no shift is given.", "r²SCAN+rVV10": -2.036, "r²SCAN": -1.827, "PBEsol": -1.756, "LDA": -2.087, "one-shot HSE06": -1.518}], "agreement": {"margin": 0.03, "all methods": {"on_each_member's_sign": {"agree": 3, "disagree": 0}, "on_each_pair's_order": {"agree": 3, "disagree": 0}}, "r²SCAN against r²SCAN+rVV10": {"on_each_member's_sign": {"agree": 3, "disagree": 0}, "on_each_pair's_order": {"agree": 3, "disagree": 0}, "mean_difference": 0.227, "mean_absolute_difference_as_percent_of_the_mean_size": 9.9, "mean_absolute_difference_in_changes_between_members_as_percent_of_their_mean_size": 12.0}, "PBEsol against r²SCAN+rVV10": {"on_each_member's_sign": {"agree": 3, "disagree": 0}, "on_each_pair's_order": {"agree": 3, "disagree": 0}, "mean_difference": 0.33, "mean_absolute_difference_as_percent_of_the_mean_size": 14.4, "mean_absolute_difference_in_changes_between_members_as_percent_of_their_mean_size": 15.7}, "LDA against r²SCAN+rVV10": {"on_each_member's_sign": {"agree": 3, "disagree": 0}, "on_each_pair's_order": {"agree": 3, "disagree": 0}, "mean_difference": -0.043, "mean_absolute_difference_as_percent_of_the_mean_size": 1.9, "mean_absolute_difference_in_changes_between_members_as_percent_of_their_mean_size": 6.5}, "one-shot HSE06 against r²SCAN+rVV10": {"on_each_member's_sign": {"agree": 3, "disagree": 0}, "on_each_pair's_order": {"agree": 3, "disagree": 0}, "mean_difference": 0.557, "mean_absolute_difference_as_percent_of_the_mean_size": 24.3, "mean_absolute_difference_in_changes_between_members_as_percent_of_their_mean_size": 28.7}}}, {"quantity": "the vacuum's level beside the polarisation's negative face, over that beside its positive one, in eV", "methods_and_checks": ["Single points, in VASP unless another code is named, on r²SCAN+rVV10 structures that the learned potential PET-MAD searched, at 0 K with static nuclei. One-shot HSE06 is HSE06's energy and levels on r²SCAN+rVV10's orbitals, without self-consistency. It hasn't been checked against measurements. A search with twice the effort, from another seed, found a lower form, by over 0.02 J/m², in 3 of 34 films with an ending or moved ions that keep their phase. The largest gain was 0.09 J/m², or 8% of their mean surface energy. The records give the forms so found, but a film with no such start may have missed as much. With hydrogen on the faces, the levels depend on which of several nearly tied arrangements is lowest. In 33 of our first 94 watered films with several forms, those within 0.1 eV of each other differed by over 0.5 eV in the vacuum's step, and by up to 1.9 eV, or 30% of an ionisation energy."], "members": [{"member": "HfO2", "note": "It has left its phase, as it was cut. The bare film that its change counts from is only metastable, 0.27 J/m² over one that has left the phase, in r²SCAN+rVV10.", "r²SCAN+rVV10": 0.0, "r²SCAN": 0.0, "PBEsol": 0.0, "LDA": 0.0}, {"member": "ZrO2", "note": "A film that we count as having left this phase is 0.06 J/m² lower in r²SCAN+rVV10. Its faces have over 11 μC/cm² of uncancelled charge. The bare film that its change counts from is only metastable, 0.24 J/m² over one that has left the phase, in r²SCAN+rVV10. It seems to have split into two opposed polar domains, so no shift is given.", "r²SCAN+rVV10": -0.24, "r²SCAN": -0.25, "PBEsol": -0.15, "LDA": -0.1}, {"member": "Hf0.5Zr0.5O2", "note": "A film that we count as having left this phase is 0.15 J/m² lower in r²SCAN+rVV10. Its faces have over 11 μC/cm² of uncancelled charge. Any faces with which it leaves its phase are passed over, so its faces needn't be those that it has at other thicknesses. The bare film that its change counts from is only metastable, 0.21 J/m² over one that has left the phase, in r²SCAN+rVV10. It seems to have split into two opposed polar domains, so no shift is given.", "r²SCAN+rVV10": -0.56, "r²SCAN": -0.58, "PBEsol": -0.43, "LDA": -0.36}], "agreement": {"margin": 0.05, "all methods": {"on_each_member's_sign": {"agree": 2, "disagree": 0, "too_close_to_tell": 1}, "on_each_pair's_order": {"agree": 3, "disagree": 0}}, "r²SCAN against r²SCAN+rVV10": {"on_each_member's_sign": {"agree": 2, "disagree": 0, "too_close_to_tell": 1}, "on_each_pair's_order": {"agree": 3, "disagree": 0}, "mean_difference": -0.01, "mean_absolute_difference_as_percent_of_the_mean_size": 3.7, "mean_absolute_difference_in_changes_between_members_as_percent_of_their_mean_size": 3.6}, "PBEsol against r²SCAN+rVV10": {"on_each_member's_sign": {"agree": 2, "disagree": 0, "too_close_to_tell": 1}, "on_each_pair's_order": {"agree": 3, "disagree": 0}, "mean_difference": 0.0733, "mean_absolute_difference_as_percent_of_the_mean_size": 27.5, "mean_absolute_difference_in_changes_between_members_as_percent_of_their_mean_size": 23.2}, "LDA against r²SCAN+rVV10": {"on_each_member's_sign": {"agree": 2, "disagree": 0, "too_close_to_tell": 1}, "on_each_pair's_order": {"agree": 3, "disagree": 0}, "mean_difference": 0.113, "mean_absolute_difference_as_percent_of_the_mean_size": 42.5, "mean_absolute_difference_in_changes_between_members_as_percent_of_their_mean_size": 35.7}}}]}